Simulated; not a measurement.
{"material": "amorphous SiO₂/largely crystalline HfO₂ with an oxide layer of Tm, at 10.9×10¹⁴ cations/cm²", "family": "thinner and thicker dipole layers between amorphous silica and largely crystalline hafnia", "design": {"dopant": "Tm", "codopant": null, "share": 50, "cations": 12}, "added_cations_1e14_per_cm2": {"Tm": 10.88}, "method": "Learned potentials made this structure. NEP89 quenched the two films, and PET-MAD relaxed them, and then, with every mass set to 25 u, melted the middle of the stack at 5000 K, held it at 3200 K for 4.5 ps, cooled it to 1400 K in 9 ps and then to 100 K, and relaxed it. r²SCAN in our DFT code at 500 eV (PAW, Γ point, dipole correction) then relaxed it for up to 12 steps, towards 0.12 eV/Å. Atoms tagged 0 stayed where the potentials put them, and those tagged 2 moved as one body. The undoped stacks' and crystalline oxides' values were calculated beforehand in our DFT code, with the same PAW files. A threshold shift is the vacuum step of a blank, which is the same stack with a layer of HfO₂, less this stack's. The learned potential is poor for open 4f shells, so it melted Lu in place of Tm, and only the DFT relaxation tells the two apart. There Tm is trivalent, with its 4f electrons held in the core, so their levels are left out of the gap. The blank's layer has as many cations as this one. What HSE06 adds to the blank is taken from a blank with eight. No cell was tested for whether bonds still join the silica to the hafnia.", "check_against_measurements": "At this dose the method failed its check. With La, Al and Y, mean shifts from the blank were 0.37 V off, where predicting no shift gives 0.29, though the three came out in the measured order. From the stack with no layer, which wasn't the check's zero, they were 0.20 V off. The measured values were interpolated or scaled from other doses, and the other elements and quantities are unchecked at this one. No measured shift was compared for Tm.", "limits": "There is no silicon channel, gate metal or fixed charge, and the layer was put at the interface by hand. The potentials have no explicit long-range electrostatics. PET-MAD's energies favour large dipoles more than r²SCAN's do, so it probably exaggerates differences between layers. The slab's free faces can set its gap. The melt's height is fixed by an assumed volume for each oxide, which the added thickness mostly repeats.", "note": "This is one small glass. Its step scatters from glass to glass by 0.6 to 1.2 V, depending on the layer, so only the mean of many is a prediction. A state's shares are as our DFT code divides it among the atoms, and another division would give other shares.", "caution": "Some of these results are doubtful; see the notes after them.", "zero_of_the_shifts": "The blank only adds HfO₂ to HfO₂, which should shift nothing, yet its vacuum step lies 0.41 ± 0.05 V from that of the stack with no layer, for an unknown cause. So the zero of these shifts is unsure by about that much, and those from the blank were mostly more negative than the measured ones. This layer's mean shift is negative from the blank and positive from the stack with no layer, so the calculation doesn't show which way it moves a threshold.", "threshold_shift_of_all_cells_V": {"mean": -0.392, "standard_error": 0.08, "cells": 128, "mean_from_the_stack_with_no_layer": 0.018}, "r2SCAN": {"vacuum_step_hafnia_less_silica_eV": -0.868, "slab_gap_eV": 2.643, "highest_filled_state_shares": {"O": 0.95, "Si": 0.01, "Hf": 0.0, "Tm": 0.04}, "lowest_empty_state_shares": {"O": 0.51, "Si": 0.49, "Hf": 0.0, "Tm": 0.0}, "threshold_shift_V": -1.109, "largest_force_left_eV_per_angstrom": 0.083, "dopants": {"Tm": {"effective_coordination_number": 5.33, "oxygen_bond_angstrom": 2.22, "share_of_its_oxygens_on_Si": 0.37, "share_of_its_oxygens_on_Hf": 0.49}}, "Si_O_Si_bridges": 43, "oxygens_on_one_Si": 10, "O_O_bonds": 0}, "structure_from_the_learned_potentials": {"cell_angstrom": [10.5, 10.5, 30.0], "elements": "O O Si O Si O O O O O Si Si O O O O O O O Si O O Si O O O O O Si O O O O Si O Si O Si O O Si O O O Si O O O Si O Si Si Si Si Si O O O O O O O O O Si Si Si Si O Si O Si Hf O O O Hf Hf O O O O O O Hf Hf O O O O O O O O O O O O O O O Hf Hf O O Hf Hf O O Hf Hf O O O Hf O O Hf Hf Hf O Hf O O O O O Hf O O Hf Hf O Hf O O O O Hf Hf O O Hf Hf Tm O O O Tm O Tm O O O Tm O Tm O Tm O O Tm O O Tm Tm O Tm O Tm O Tm O O", "tags": "000100110111100000111011001101010000010101100100101111111100111110000000112212212121222121111221222222112111122221221122112121122211211112121112111111111111111111111111111111", "positions_angstrom": [[3.497, 2.172, 6.163], [4.709, 10.22, 8.49], [0.591, 2.062, 8.525], [8.07, 5.068, 10.411], [2.102, 1.363, 6.173], [1.678, 7.81, 5.065], [0.753, 1.958, 10.119], [3.98, 6.942, 13.662], [9.574, 1.588, 8.181], [7.906, 1.996, 10.289], [7.804, 5.896, 9.053], [10.448, 6.66, 12.563], [3.744, 4.692, 12.651], [1.025, 2.388, 5.508], [9.637, 4.157, 6.256], [4.038, 8.484, 5.717], [7.383, 0.137, 8.132], [5.687, 0.768, 6.323], [4.887, 8.038, 10.614], [4.072, 4.321, 11.095], [1.429, 6.202, 13.021], [10.448, 8.305, 8.798], [4.568, 1.006, 9.498], [6.721, 6.026, 12.669], [1.365, 6.654, 7.446], [8.922, 6.267, 7.877], [10.043, 8.076, 13.344], [2.351, 7.723, 9.706], [2.509, 8.99, 5.823], [9.154, 9.294, 11.128], [2.26, 10.498, 5.298], [3.128, 0.918, 10.209], [4.19, 7.248, 8.094], [8.236, 1.189, 9.0], [9.948, 6.637, 5.53], [6.011, 10.142, 7.464], [7.526, 5.428, 5.836], [3.912, 7.192, 9.695], [5.747, 3.474, 6.238], [6.478, 1.498, 12.892], [4.978, 2.168, 6.778], [5.098, 5.413, 16.604], [0.434, 3.649, 17.135], [4.911, 2.234, 8.421], [9.001, 5.64, 6.385], [9.312, 5.53, 12.809], [5.216, 6.1, 6.198], [1.629, 1.094, 7.722], [2.878, 5.701, 13.618], [0.963, 3.523, 7.885], [7.127, 9.312, 15.038], [9.471, 8.026, 10.093], [6.548, 2.28, 11.476], [2.163, 1.983, 10.994], [7.899, 5.07, 12.061], [4.049, 5.633, 10.163], [5.928, 8.212, 15.27], [9.686, 0.213, 13.494], [6.573, 4.87, 8.291], [2.074, 9.091, 7.376], [7.666, 3.491, 12.388], [5.709, 1.056, 10.609], [2.556, 2.012, 15.59], [5.484, 3.521, 11.105], [9.127, 9.396, 12.807], [6.244, 4.941, 6.684], [4.938, 7.596, 6.726], [1.471, 7.997, 8.371], [6.199, 8.6, 6.998], [1.042, 6.544, 5.847], [1.518, 5.007, 5.563], [0.704, 3.779, 6.283], [0.111, 9.218, 19.674], [5.724, 7.896, 20.718], [6.318, 6.422, 23.119], [9.818, 3.899, 22.93], [6.194, 2.309, 20.96], [8.068, 5.307, 23.412], [8.064, 9.186, 24.865], [8.041, 1.203, 21.38], [6.318, 3.898, 22.928], [8.204, 5.653, 21.2], [2.818, 6.421, 23.121], [0.257, 6.591, 16.188], [4.567, 5.308, 23.412], [1.066, 0.059, 23.397], [8.071, 6.747, 24.932], [9.64, 3.294, 19.706], [9.817, 1.178, 23.111], [4.569, 9.765, 13.309], [5.563, 3.145, 14.736], [1.959, 1.75, 12.554], [6.554, 3.895, 19.936], [4.565, 9.187, 24.869], [4.568, 6.746, 24.935], [0.176, 7.128, 19.502], [6.315, 9.15, 22.916], [4.566, 3.933, 24.881], [9.818, 6.424, 23.11], [4.565, 1.491, 24.926], [9.818, 9.153, 22.914], [6.318, 7.896, 24.502], [9.752, 5.35, 19.945], [2.246, 9.247, 20.116], [2.818, 9.148, 22.915], [9.704, 4.886, 16.148], [2.753, 0.848, 20.511], [1.723, 9.733, 15.079], [7.904, 2.293, 17.061], [1.066, 5.307, 23.41], [9.818, 7.895, 24.497], [1.068, 3.933, 24.882], [1.067, 1.49, 24.928], [6.3, 0.996, 19.511], [2.818, 7.896, 24.502], [2.817, 1.174, 23.11], [6.476, 6.213, 18.711], [3.683, 8.218, 20.955], [9.818, 2.64, 24.51], [6.317, 2.64, 24.508], [1.538, 2.503, 20.774], [9.778, 2.159, 17.742], [8.066, 3.933, 24.884], [8.941, 5.146, 18.037], [2.816, 3.897, 22.926], [1.053, 5.161, 21.165], [2.612, 4.712, 18.68], [4.566, 0.058, 23.396], [1.063, 6.746, 24.932], [6.317, 1.174, 23.114], [6.74, 9.558, 20.067], [9.987, 1.8, 20.978], [8.067, 1.491, 24.93], [2.734, 4.149, 20.608], [3.64, 7.227, 19.263], [4.186, 0.034, 16.148], [0.804, 0.181, 21.303], [1.066, 9.186, 24.868], [2.235, 0.394, 16.766], [8.067, 0.061, 23.396], [4.465, 10.198, 21.197], [2.813, 4.988, 15.03], [6.277, 5.89, 20.579], [2.817, 2.64, 24.506], [1.867, 6.864, 18.033], [0.197, 0.909, 16.462], [4.164, 2.44, 20.855], [2.754, 1.042, 18.579], [5.603, 8.111, 12.519], [8.432, 9.004, 15.886], [6.706, 4.286, 17.637], [2.835, 3.414, 10.615], [5.077, 2.806, 17.544], [7.67, 4.74, 15.541], [5.138, 7.439, 17.562], [10.341, 6.983, 10.981], [5.919, 0.897, 17.369], [8.617, 9.06, 20.013], [0.682, 1.642, 14.326], [6.11, 9.284, 18.241], [3.215, 7.706, 16.689], [3.368, 3.817, 16.779], [9.772, 3.187, 14.766], [0.846, 9.093, 17.785], [4.702, 1.193, 14.207], [7.677, 2.532, 14.548], [6.674, 0.391, 15.263], [10.468, 8.703, 15.838], [7.964, 7.457, 9.702], [3.615, 8.731, 14.91], [10.038, 0.757, 19.215], [5.708, 5.218, 14.595], [4.413, 5.375, 21.289], [7.567, 9.09, 13.353]]}, "structure_after_r2SCAN": {"cell_angstrom": [10.5, 10.5, 30.0], "elements": "O O Si O Si O O O O O Si Si O O O O O O O Si O O Si O O O O O Si O O O O Si O Si O Si O O Si O O O Si O O O Si O Si Si Si Si Si O O O O O O O O O Si Si Si Si O Si O Si Hf O O O Hf Hf O O O O O O Hf Hf O O O O O O O O O O O O O O O Hf Hf O O Hf Hf O O Hf Hf O O O Hf O O Hf Hf Hf O Hf O O O O O Hf O O Hf Hf O Hf O O O O Hf Hf O O Hf Hf Tm O O O Tm O Tm O O O Tm O Tm O Tm O O Tm O O Tm Tm O Tm O Tm O Tm O O", "tags": "000100110111100000111011001101010000010101100100101111111100111110000000112212212121222121111221222222112111122221221122112121122211211112121112111111111111111111111111111111", "positions_angstrom": [[3.497, 2.172, 6.163], [4.709, 10.22, 8.49], [0.591, 2.062, 8.525], [8.163, 4.984, 10.339], [2.102, 1.363, 6.173], [1.678, 7.81, 5.065], [0.764, 1.926, 10.12], [3.97, 6.792, 13.442], [9.574, 1.588, 8.181], [7.934, 2.022, 10.277], [7.803, 5.857, 9.038], [10.433, 6.589, 12.433], [3.707, 4.519, 12.57], [1.025, 2.388, 5.508], [9.637, 4.157, 6.256], [4.038, 8.484, 5.717], [7.383, 0.137, 8.132], [5.687, 0.768, 6.323], [4.939, 8.055, 10.493], [4.065, 4.276, 10.996], [1.435, 6.15, 12.799], [10.448, 8.305, 8.798], [4.586, 0.994, 9.471], [6.759, 5.985, 12.487], [1.365, 6.654, 7.446], [8.922, 6.267, 7.877], [10.015, 8.014, 13.183], [2.347, 7.728, 9.705], [2.509, 8.99, 5.823], [9.131, 9.276, 10.995], [2.26, 10.498, 5.298], [3.149, 0.874, 10.165], [4.19, 7.248, 8.094], [8.236, 1.189, 9.0], [9.948, 6.637, 5.53], [6.011, 10.142, 7.464], [7.526, 5.428, 5.836], [3.903, 7.197, 9.679], [5.747, 3.474, 6.238], [6.413, 1.438, 12.778], [4.978, 2.168, 6.778], [5.042, 5.243, 16.293], [0.41, 3.518, 16.813], [4.911, 2.234, 8.421], [9.001, 5.64, 6.385], [9.341, 5.433, 12.755], [5.216, 6.1, 6.198], [1.629, 1.094, 7.722], [2.836, 5.599, 13.467], [0.963, 3.523, 7.885], [7.088, 9.195, 14.843], [9.423, 7.982, 10.014], [6.55, 2.263, 11.403], [2.211, 1.959, 10.922], [7.937, 4.999, 11.976], [4.034, 5.643, 10.16], [5.884, 8.088, 14.961], [9.66, 0.154, 13.32], [6.573, 4.87, 8.291], [2.074, 9.091, 7.376], [7.597, 3.453, 12.333], [5.773, 1.026, 10.512], [2.539, 1.839, 15.348], [5.476, 3.489, 10.987], [9.101, 9.34, 12.651], [6.244, 4.941, 6.684], [4.938, 7.596, 6.726], [1.471, 7.997, 8.371], [6.199, 8.6, 6.998], [1.042, 6.544, 5.847], [1.518, 5.007, 5.563], [0.704, 3.779, 6.283], [0.126, 9.018, 19.332], [5.716, 7.65, 20.346], [6.37, 6.129, 22.723], [9.87, 3.606, 22.533], [6.254, 2.098, 20.617], [8.119, 5.013, 23.015], [8.115, 8.892, 24.469], [8.099, 1.02, 21.028], [6.369, 3.604, 22.532], [8.255, 5.432, 20.827], [2.869, 6.128, 22.725], [0.203, 6.451, 15.853], [4.619, 5.014, 23.015], [1.118, -0.234, 23.001], [8.122, 6.454, 24.535], [9.704, 3.099, 19.377], [9.868, 0.885, 22.715], [4.523, 9.683, 13.048], [5.409, 2.98, 14.624], [2.163, 1.713, 12.496], [6.619, 3.685, 19.596], [4.616, 8.893, 24.473], [4.619, 6.453, 24.538], [0.234, 6.925, 19.129], [6.366, 8.856, 22.52], [4.617, 3.64, 24.484], [9.869, 6.131, 22.713], [4.617, 1.198, 24.53], [9.869, 8.859, 22.518], [6.37, 7.603, 24.106], [9.805, 5.153, 19.591], [2.298, 9.03, 19.744], [2.869, 8.854, 22.519], [9.663, 4.737, 15.822], [2.826, 0.595, 20.175], [1.651, 9.634, 14.754], [7.864, 2.132, 16.791], [1.118, 5.014, 23.014], [9.869, 7.601, 24.1], [1.12, 3.64, 24.486], [1.118, 1.197, 24.532], [6.332, 0.761, 19.198], [2.869, 7.602, 24.106], [2.868, 0.88, 22.714], [6.484, 6.03, 18.364], [3.687, 7.933, 20.56], [9.869, 2.347, 24.113], [6.368, 2.346, 24.112], [1.596, 2.241, 20.397], [9.744, 2.035, 17.455], [8.117, 3.639, 24.488], [8.935, 4.957, 17.723], [2.867, 3.604, 22.53], [1.115, 4.912, 20.799], [2.6, 4.47, 18.328], [4.617, -0.236, 23.0], [1.114, 6.452, 24.536], [6.368, 0.881, 22.717], [6.729, 9.321, 19.706], [10.046, 1.584, 20.624], [8.118, 1.197, 24.534], [2.787, 3.884, 20.225], [3.618, 6.944, 18.89], [4.113, -0.12, 15.828], [0.838, -0.076, 20.925], [1.117, 8.892, 24.472], [2.184, 0.173, 16.528], [8.118, -0.233, 23.0], [4.524, 9.923, 20.831], [2.629, 4.916, 14.874], [6.321, 5.664, 20.218], [2.868, 2.346, 24.11], [1.852, 6.579, 17.61], [0.191, 0.777, 16.198], [4.225, 2.185, 20.534], [2.894, 0.834, 18.256], [5.656, 8.032, 12.397], [8.385, 8.827, 15.673], [6.681, 4.105, 17.334], [2.835, 3.387, 10.458], [5.062, 2.66, 17.367], [7.618, 4.562, 15.262], [5.11, 7.248, 17.221], [10.262, 6.892, 10.862], [5.796, 0.723, 17.098], [8.623, 8.853, 19.658], [0.669, 1.539, 14.15], [6.073, 9.088, 17.896], [3.171, 7.611, 16.381], [3.4, 3.592, 16.459], [9.694, 3.019, 14.518], [0.872, 8.958, 17.452], [4.459, 1.132, 13.913], [7.6, 2.332, 14.432], [6.652, 0.25, 15.076], [10.424, 8.569, 15.548], [7.902, 7.41, 9.674], [3.529, 8.627, 14.595], [10.06, 0.566, 18.864], [5.685, 5.031, 14.314], [4.457, 5.111, 20.906], [7.556, 9.031, 13.164]]}, "notes_on_the_results": {"known_limit": "Where our DFT code holds a lanthanide's 4f shell in the core, it uses pslibrary's PAW files with an added f projector. That projector was set by agreement with VASP, so a repeat in VASP isn't wholly independent. "}, "run_times": ["melt and quench of 2 cells with the learned potential PET-MAD, 64 runs (174 atoms): 3,238 to 5,021 s each on 4 vCPUs (AMD EPYC).", "r²SCAN relaxation in our DFT code, 128 runs (174 atoms): 156 to 1,093 s each on 16 vCPUs (AMD EPYC, Intel Xeon).", "HSE06 single point in our DFT code, 4 runs (174 atoms): 609 to 1,750 s each on 16 vCPUs (AMD EPYC, Intel Xeon)."]}